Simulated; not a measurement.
{"title": "SiHCl₃(g) → SiHCl₂* + Cl*, at two neighbouring rebonded atoms at a step's foot (bare Si and bare Si) on otherwise H-covered Si(001)-2×1 with rebonded SB steps", "sort": "dissociative adsorption", "process": "epitaxy on Si from the vapour, or its doping, pretreatment or contamination", "equation": "SiHCl₃(g) → SiHCl₂* + Cl*", "surface": "H-covered Si(001)-2×1 with rebonded SB steps: a strip of the top layer, three dimers long, that repeats every eight surface spacings. The steps cross its dimer rows, and the lower terrace's first atoms are bonded to their edges. Each dangling bond bears H, except at the reacting site. The site is two neighbouring rebonded atoms at a step's foot (Si and Si), which are bare. What it costs to uncover a site isn't counted. In the equation, * marks a group on the surface.", "molecules": ["trichlorosilane"], "series": [{"series": "dissociative adsorption, as the face changes (reaction: SiHCl₃(g) → SiHCl₂* + Cl*; crystal: Si; cover of the other sites: H)", "what_changes": "the face", "here": "(001)-2×1 with rebonded SB steps, at two neighbouring rebonded atoms at a step's foot (bare Si and bare Si)"}, {"series": "dissociative adsorption, as the reaction changes (crystal: Si; face: (001)-2×1 with rebonded SB steps; cover of the other sites: H; at two neighbouring rebonded atoms at a step's foot (bare Si and bare Si))", "what_changes": "the reaction", "here": "SiHCl₃(g) → SiHCl₂* + Cl*"}, {"series": "dissociative adsorption, as the site changes (reaction: SiHCl₃(g) → SiHCl₂* + Cl*; crystal: Si; face: (001)-2×1 with rebonded SB steps; cover of the other sites: H)", "what_changes": "the site", "here": "at two neighbouring rebonded atoms at a step's foot (bare Si and bare Si)"}, {"series": "dissociative adsorption, as the site's atoms change (reaction: SiHCl₃(g) → SiHCl₂* + Cl*; crystal: Si; face: (001)-2×1 with rebonded SB steps; cover of the other sites: H; site: two neighbouring rebonded atoms at a step's foot)", "what_changes": "the site's atoms", "here": "at two neighbouring rebonded atoms at a step's foot (bare Si and bare Si)"}], "method": {"slab": "The slab has 7 atomic layers, and was built at the bulk's r²SCAN+rVV10 lattice constants. Its lowest two layers are held, as is the underside's ending of H. The top's reconstruction and cover were chosen, and weren't tested against others. For this record DFT relaxed all but the 128 held atoms of the slab's 294 (Si₂₀₄H₉₀), in a periodic cell of 15.37 by 30.75 Å at 90° (4.73 nm²) that is 25 Å high.", "dft": "Plane-wave PAW DFT in our DFT code, with a cutoff of 510 eV (around which the plane waves fade out), the single k-point (0.25, 0.25), Gaussian smearing of 0.02 eV and a dipole correction. Each gas is one molecule in a box, at the same cutoff. Structures were converged on r²SCAN+rVV10's own forces, to 0.03 eV/Å unless a doubt says otherwise, by our optimiser, in which a learned potential only chooses the next point. Each energy is then a single point with a search for lower electronic states, magnetic ones included. The values in HSE06-D3(BJ), rev-vdW-DF2 and RPBE are such single points on r²SCAN+rVV10's structures, and not those methods' own minima or saddles. RPBE has no dispersion term, so can put a state that dispersion binds, as it does a large adsorbed molecule, far too high.", "search": "Paths were searched with the potential PET-MAD (PET-MAD-S 1.6, learned from r²SCAN without spin), with D3(BJ) added. From 2 choices of reacting atoms it relaxed 112 poses with the bonds half made, tried to climb from 17 of them to saddles, and drove the bonds from 10 other starts, and found 9 paths, repeats included. 2 of the lowest paths were then tried in DFT. The record gives one that runs downhill from the gas if there is one, and otherwise the lowest, preferring those without side reactions. Each saddle has a negative curvature in DFT, and was followed down on both sides. A lower path, or another reaction altogether, may exist. Any barrier between the gas and the path's start wasn't searched for in DFT.", "zero_point_terms": "They are harmonic, from the vibrations of 12 atoms at and around the reacting bonds, with all the others held. Each is for r²SCAN+rVV10's own states, and needn't suit a method whose value is between others."}, "known_errors": ["This sort of step missed our check against measurements. Against 3 measured activation energies of hydrides' and HCl's sticking on Si(001) and Ge(001), with zero-point terms added and the lowest of our mechanisms for each, r²SCAN+rVV10 was off by 0.33 eV on average (98% of their mean size), and too low in each. On the same structures the error was 0.26 eV (77%) in HSE06-D3(BJ), 0.21 eV (62%) in rev-vdW-DF2, 0.19 eV (57%) in RPBE. An apparent activation energy of sticking is only a rough measure of the saddle's energy from the gas.", "In 94 random steps of this kind, a second search with two to four times the tries found a path more than 0.1 eV lower, or one with no barrier, in 6, where barriers averaged 1.0 eV. Six slower ones hadn't ended, and neither search can find a mechanism that wasn't among its routes.", "On our structures, mostly of non-metals, VASP's single points repeated 133 of r²SCAN+rVV10's barriers to 0.008 eV on average (1% of their mean size), and 159 reaction energies to 0.012 eV (1%). A finer k-mesh moved such values by under 0.01 eV on average (under 1%), and by 0.17 eV at most.", "Energies are electronic ones, extrapolated to no smearing, with no zero-point, thermal or entropy terms and no spin–orbit coupling. They hold for this slab and coverage, and the slab's size wasn't varied for this case."], "doubts": ["Some of these results are doubtful; see the notes after them."], "reacting_bonds": {"site_and_mechanism": "SiHCl₂ goes to a surface Si atom and Cl to the other", "bonds_to_form": ["Si295–Si24", "Cl296–Si23"], "bonds_to_break": ["Si295–Cl296"]}, "outcome": "One saddle was found on the path.", "values": [{"quantity": "barrier", "definition": "The energy of the saddle less that of the path's start.", "eV": {"r²SCAN+rVV10": 0.4, "HSE06-D3(BJ)": 0.34, "rev-vdW-DF2": 0.15, "RPBE": 0.2}, "agreement": "The slab's 3 methods with dispersion span 0.25 eV, or 62% of r²SCAN+rVV10's value.", "zero_point_term_to_add_eV": {"r²SCAN+rVV10": -0.03}}, {"quantity": "saddle's energy from the gas", "definition": "The energy of the saddle less that of the reactants apart. It's negative where the saddle lies below the gas's level.", "eV": {"r²SCAN+rVV10": 0.01, "HSE06-D3(BJ)": -0.24, "rev-vdW-DF2": -0.26, "RPBE": 0.45}, "agreement": "The slab's 3 methods with dispersion lie on both sides of zero, and span 0.27 eV.", "zero_point_term_to_add_eV": {"r²SCAN+rVV10": -0.03}}, {"quantity": "reverse barrier", "definition": "The energy of the saddle less that of the path's end.", "eV": {"r²SCAN+rVV10": 2.49, "HSE06-D3(BJ)": 2.48, "rev-vdW-DF2": 2.27, "RPBE": 2.27}, "agreement": "The slab's 3 methods with dispersion span 0.22 eV, or 9% of r²SCAN+rVV10's value.", "zero_point_term_to_add_eV": {"r²SCAN+rVV10": -0.05}}, {"quantity": "largest rise", "definition": "Each method's own largest rise from one state to a later one, between the reactants and the products, among the states that it calculated. In r²SCAN+rVV10 it's from the path's start to the saddle.", "eV": {"r²SCAN+rVV10": 0.4, "HSE06-D3(BJ)": 0.34, "rev-vdW-DF2": 0.15, "RPBE": 0.45}, "agreement": "The slab's 3 methods with dispersion span 0.25 eV, or 62% of r²SCAN+rVV10's value.", "zero_point_term_to_add_eV": {"r²SCAN+rVV10": -0.03}}, {"quantity": "adsorption energy", "definition": "The energy of the path's start less that of the reactants apart. It's negative where the gas binds, before it reacts. Only places near the reacting sites were searched.", "eV": {"r²SCAN+rVV10": -0.39, "HSE06-D3(BJ)": -0.58, "rev-vdW-DF2": -0.41, "RPBE": 0.24}, "agreement": "The slab's 3 methods with dispersion agree on the sign, and span 0.19 eV, or 49% of r²SCAN+rVV10's value. RPBE, without dispersion, has the opposite sign to r²SCAN+rVV10.", "zero_point_term_to_add_eV": {"r²SCAN+rVV10": 0.01}}, {"quantity": "reaction energy", "definition": "The energy of the path's end less that of the reactants apart. It's negative where the step releases energy. The product is the minimum in which this path ends, and may not be the lowest.", "eV": {"r²SCAN+rVV10": -2.48, "HSE06-D3(BJ)": -2.72, "rev-vdW-DF2": -2.52, "RPBE": -1.83}, "agreement": "The slab's 3 methods with dispersion agree on the sign, and span 0.24 eV, or 10% of r²SCAN+rVV10's value. RPBE, without dispersion, has the same sign as r²SCAN+rVV10.", "zero_point_term_to_add_eV": {"r²SCAN+rVV10": 0.02}}, {"quantity": "reaction energy to the lowest product found", "definition": "The same equation's energy, to the lowest product of a separate search over sites and conformers, which a learned potential proposed and DFT relaxed. No path to that product was calculated. This case's series take this value. Its route or site, before it relaxed: SiHCl₂ goes to a surface Si atom and Cl to the other. In it Si23 is bonded to Si295, Si55, Si54 and Si27; Si24 is bonded to Cl296, Si55, Si56 and Si28; Si295 is bonded to H299, Cl298, Cl297 and Si23; Cl296 is bonded to Si24.", "eV": {"r²SCAN+rVV10": -2.64, "HSE06-D3(BJ)": -2.9, "rev-vdW-DF2": -2.69, "RPBE": -1.91}, "agreement": "The slab's 3 methods with dispersion agree on the sign, and span 0.26 eV, or 10% of r²SCAN+rVV10's value. RPBE, without dispersion, has the same sign as r²SCAN+rVV10."}], "rate_constants": {"about": "log₁₀ of rates in s⁻¹ over one saddle at one site, by harmonic transition-state theory. Each takes its method's energies, and r²SCAN+rVV10's quantum vibrations of the atoms that the zero-point terms cover, with those under 50 cm⁻¹ raised to that. The spread is that of the methods with dispersion. It isn't the whole error, since tunnelling, other paths, anharmonic motion and the other atoms' entropy are left out. None is given where a barrier is too low for the theory, or from a molecule that the method binds by under 3kT. They haven't been checked against measurements, and aren't rates of growth or etching.", "tables": [{"of": "From the gas over the saddle. It's for a free site and an ideal gas at 1 Torr, and holds while adsorbed molecules mostly desorb again. None is given where they would mostly fill the site.", "rates": [{"celsius": 400, "log10_per_second": {"r²SCAN+rVV10": 1.3, "HSE06-D3(BJ)": 3.2, "rev-vdW-DF2": 3.3, "RPBE": -1.9}, "spread_in_decades": 2.0}, {"celsius": 600, "log10_per_second": {"r²SCAN+rVV10": 1.5, "HSE06-D3(BJ)": 3.0, "rev-vdW-DF2": 3.1, "RPBE": -1.0}, "spread_in_decades": 1.6}, {"celsius": 800, "log10_per_second": {"r²SCAN+rVV10": 1.7, "HSE06-D3(BJ)": 2.9, "rev-vdW-DF2": 3.0, "RPBE": -0.3}, "spread_in_decades": 1.3}, {"celsius": 1000, "log10_per_second": {"r²SCAN+rVV10": 1.9, "HSE06-D3(BJ)": 2.9, "rev-vdW-DF2": 2.9, "RPBE": 0.1}, "spread_in_decades": 1.0}]}, {"of": "From the path's start over the saddle. The molecule can desorb instead, so this doesn't rank gases by how readily they react.", "rates": [{"celsius": 400, "log10_per_second": {"r²SCAN+rVV10": 9.7, "HSE06-D3(BJ)": 10.1, "rev-vdW-DF2": 11.5, "RPBE": null}, "spread_in_decades": 1.8}, {"celsius": 600, "log10_per_second": {"r²SCAN+rVV10": 10.3, "HSE06-D3(BJ)": 10.7, "rev-vdW-DF2": 11.8, "RPBE": null}, "spread_in_decades": 1.5}, {"celsius": 800, "log10_per_second": {"r²SCAN+rVV10": 10.8, "HSE06-D3(BJ)": 11.0, "rev-vdW-DF2": 11.9, "RPBE": null}, "spread_in_decades": 1.1}, {"celsius": 1000, "log10_per_second": {"r²SCAN+rVV10": 11.1, "HSE06-D3(BJ)": 11.3, "rev-vdW-DF2": 12.0, "RPBE": null}, "spread_in_decades": 0.9}]}, {"of": "Backwards from the path's end over the saddle.", "rates": [{"celsius": 400, "log10_per_second": {"r²SCAN+rVV10": -5.2, "HSE06-D3(BJ)": -5.1, "rev-vdW-DF2": -3.5, "RPBE": -3.6}, "spread_in_decades": 1.7}, {"celsius": 600, "log10_per_second": {"r²SCAN+rVV10": -1.0, "HSE06-D3(BJ)": -0.9, "rev-vdW-DF2": 0.3, "RPBE": 0.3}, "spread_in_decades": 1.3}, {"celsius": 800, "log10_per_second": {"r²SCAN+rVV10": 1.7, "HSE06-D3(BJ)": 1.8, "rev-vdW-DF2": 2.8, "RPBE": 2.7}, "spread_in_decades": 1.1}, {"celsius": 1000, "log10_per_second": {"r²SCAN+rVV10": 3.5, "HSE06-D3(BJ)": 3.6, "rev-vdW-DF2": 4.4, "RPBE": 4.4}, "spread_in_decades": 0.9}]}]}, "notes": ["HSE06-D3(BJ)'s values are less sure, since the program warned of the saddle (dispersion reference change)."], "states": {"about": "All of these are r²SCAN+rVV10's, unless a key names another method. An atom's number is its place in the cell, and a bonded neighbour is any atom within about 1.3 times the sum of the covalent radii, which at a saddle can be a mere contact. Energies count from the surface before the step, with any arriving gas far away. An imaginary wavenumber is from DFT's curvature along a direction that the optimiser's model gave, so its size is a lower limit. Stiff vibrations are the harmonic ones above 1300 cm⁻¹, of the atoms around the reacting bonds alone. Bader's charges are left out where their basins were doubtful, and on a slab with covalent bonds between like atoms, where their signs can mislead. Löwdin's are on another scale, and are too positive by the electrons that their orbitals miss, as their mean shows. Atoms' moments are Hirshfeld's. A slab's gap and edges are those of the whole thin slab at its k-points, surface states and underside included, so they aren't the material's own. Those points omit Γ, so they can overstate even the slab's gap, and serve only to compare states. Where a molecule has no bound empty level, its LUMO is a state of its box. The dipole is the whole cell's, and is positive where its positive end is on top.", "in_order": [{"state": "the surface before the step", "is": "a minimum", "bonded_neighbours_Å": {"Si23": "Si55 2.37, Si54 2.38, Si27 2.50", "Si24": "Si55 2.37, Si56 2.38, Si28 2.50"}, "loewdin_charges_e": {"Si23": 0.04, "Si24": 0.04, "mean of all atoms": 0.04}, "moments_muB": {"cell": 0.0, "Si24": -0.59, "Si23": 0.59}, "gap_eV": {"r²SCAN+rVV10": 1.2, "HSE06-D3(BJ)": 1.56}, "band_edges_from_the_vacuum_eV": {"r²SCAN+rVV10": {"highest_filled": -5.09, "lowest_empty": -3.89}, "HSE06-D3(BJ)": {"highest_filled": -5.27, "lowest_empty": -3.71}}, "dipole_e_Å": 0.45}, {"state": "the arriving gas", "is": "a molecule of SiHCl₃", "lengths_Å": {"Si295–Cl296": 2.03}, "stiff_vibrations_per_cm": [2303], "bonded_neighbours_Å": {"Si295": "H299 1.47, Cl298 2.03, Cl296 2.03, Cl297 2.03", "Cl296": "Si295 2.03"}, "loewdin_charges_e": {"Si295": 1.09, "Cl296": -0.22, "mean of all atoms": 0.07}, "homo_lumo_gap_eV": {"r²SCAN+rVV10": 7.45, "HSE06-D3(BJ)": 8.21}}, {"state": "the path's start", "is": "a minimum", "energy_eV": -0.39, "lengths_Å": {"Si295–Si24": 3.77, "Cl296–Si23": 4.0, "Si295–Cl296": 2.03}, "stiff_vibrations_per_cm": [2274], "bonded_neighbours_Å": {"Si23": "Si55 2.37, Si54 2.39, Si27 2.51", "Si24": "Si55 2.37, Si56 2.38, Si28 2.50", "Si295": "H299 1.47, Cl298 2.03, Cl296 2.03, Cl297 2.03", "Cl296": "Si295 2.03"}, "loewdin_charges_e": {"Si23": 0.03, "Si24": 0.03, "Si295": 1.05, "Cl296": -0.2, "mean of all atoms": 0.04}, "moments_muB": {"cell": 0.0, "Si23": 0.57, "Si24": -0.54}, "gap_eV": {"r²SCAN+rVV10": 1.15, "HSE06-D3(BJ)": 1.51}, "dipole_e_Å": 0.37}, {"state": "the saddle", "is": "a saddle", "energy_eV": 0.01, "lengths_Å": {"Si295–Si24": 2.9, "Cl296–Si23": 3.35, "Si295–Cl296": 2.07}, "angles_deg": {"Cl296–Si295–Si24": 84, "Si295–Cl296–Si23": 110}, "imaginary_wavenumber_per_cm": 212, "stiff_vibrations_per_cm": [2205], "bonded_neighbours_Å": {"Si23": "Si55 2.33, Si54 2.37, Si27 2.49", "Si24": "Si55 2.39, Si56 2.42, Si28 2.55, Si295 2.90", "Si295": "H299 1.48, Cl297 2.05, Cl296 2.07, Cl298 2.09, Si24 2.90", "Cl296": "Si295 2.07"}, "loewdin_charges_e": {"Si23": 0.2, "Si24": -0.07, "Si295": 0.98, "Cl296": -0.21, "mean of all atoms": 0.04}, "moments_muB": {"cell": 0.0, "Si23": 0.14}, "gap_eV": {"r²SCAN+rVV10": 0.52, "HSE06-D3(BJ)": 0.91}, "dipole_e_Å": 0.03}, {"state": "the path's end", "is": "a minimum", "energy_eV": -2.48, "lengths_Å": {"Si295–Si24": 2.34, "Cl296–Si23": 2.08, "Si295–Cl296": 4.56}, "stiff_vibrations_per_cm": [2210], "bonded_neighbours_Å": {"Si23": "Cl296 2.08, Si54 2.39, Si55 2.39, Si27 2.51", "Si24": "Si295 2.34, Si55 2.39, Si56 2.41, Si28 2.51", "Si295": "H299 1.48, Cl298 2.05, Cl297 2.07, Si24 2.34", "Cl296": "Si23 2.08"}, "loewdin_charges_e": {"Si23": 0.39, "Si24": 0.0, "Si295": 0.8, "Cl296": -0.23, "mean of all atoms": 0.04}, "gap_eV": {"r²SCAN+rVV10": 1.42, "HSE06-D3(BJ)": 1.85}, "dipole_e_Å": 0.15}]}, "structures": {"about": "Positions in Å of the reacting groups and the atoms that hold them, with the vacuum along +z. The slab is periodic in its plane, so two bonded atoms may be printed a cell apart. The minima and saddles are r²SCAN+rVV10's.", "the path's start": "Si23 7.70 10.65 13.70; Si24 11.52 10.66 13.67; Si27 7.75 13.15 13.56; Si28 11.47 13.16 13.55; Si54 5.76 9.87 12.55; Si55 9.61 9.83 12.54; Si56 13.46 9.87 12.55; Si295 10.56 8.13 16.29; Cl296 9.85 9.90 16.99; Cl297 12.60 8.15 16.30; Cl298 9.90 6.63 17.49; H299 10.07 7.90 14.92", "the saddle": "Si23 7.76 10.72 13.40; Si24 11.50 10.58 13.89; Si27 7.75 13.20 13.54; Si28 11.47 13.12 13.59; Si54 5.74 9.84 12.54; Si55 9.71 9.81 12.51; Si56 13.41 9.88 12.58; Si295 10.82 8.86 16.12; Cl296 9.22 10.16 16.37; Cl297 12.58 9.53 16.93; Cl298 10.29 7.35 17.46; H299 10.86 8.06 14.88", "the path's end": "Si23 7.67 10.65 13.72; Si24 11.51 10.64 13.74; Si27 7.74 13.15 13.56; Si28 11.47 13.14 13.57; Si54 5.75 9.88 12.53; Si55 9.60 9.82 12.56; Si56 13.46 9.89 12.53; Si295 12.09 9.84 15.86; Cl296 7.54 9.99 15.68; Cl297 13.06 11.41 16.80; Cl298 10.61 9.16 17.09; H299 13.08 8.74 15.75"}, "notes_on_the_results": {"doubts": ["Another proposed path, which might be lower, came to nothing in DFT. The path has a hump, at which no saddle was found.", "One of the potential's lowest adsorbed complexes reacted as DFT relaxed it, by this step or another, so there may be a way with no barrier, or a deeper well before the saddle."]}, "run_times": ["relaxations with the learned potential PET-MAD and D3(BJ) (294 atoms): 71 s on 8 vCPUs (AMD EPYC).", "r²SCAN+rVV10 relaxation in our DFT code, with the learned potential PET-MAD choosing the steps, 5 runs (294 atoms): 147 to 1,146 s each on 16 vCPUs (AMD EPYC, Intel Xeon).", "a run of our DFT code that needed more memory, 7 runs (294 to 299 atoms): 165 to 494 s each on 16 vCPUs (AMD EPYC, Intel Xeon).", "r²SCAN+rVV10 single point in our DFT code, with a search for lower electronic states, 14 runs (294 to 299 atoms): 199 to 958 s each on 32 vCPUs (AMD EPYC, Intel Xeon 6975P-C).", "search for the step's paths with the learned potential PET-MAD and D3(BJ) (299 atoms): 7,148 s on 16 vCPUs (AMD EPYC).", "r²SCAN+rVV10 relaxation of a molecule in our DFT code, with the learned potential PET-MAD choosing the steps (5 atoms): 15 s on 8 vCPUs (AMD EPYC).", "r²SCAN+rVV10 single point of a molecule in our DFT code, with a search for lower electronic states (5 atoms): 18 s on 8 vCPUs (AMD EPYC).", "r²SCAN+rVV10 search for saddles and their ends in our DFT code, with the learned potential PET-MAD choosing the steps (299 atoms): 46,054 s on 32 vCPUs (AMD EPYC).", "r²SCAN+rVV10 relaxation in our DFT code, with the learned potential PET-MAD choosing the steps, 6 runs (299 atoms): 221 to 1,076 s each on 32 vCPUs (AMD EPYC, Intel Xeon).", "search for the lowest product with the learned potential PET-MAD and D3(BJ) (299 atoms): 879 s on 16 vCPUs (AMD EPYC).", "rev-vdW-DF2 single point in our DFT code, with a search for lower electronic states, 2 runs (294 to 299 atoms): 132 to 193 s each on 32 vCPUs (AMD EPYC).", "RPBE single point in our DFT code, with a search for lower electronic states, 2 runs (294 to 299 atoms): 296 to 307 s each on 16 vCPUs (AMD EPYC, Intel Xeon 6975P-C).", "HSE06-D3(BJ) single point in our DFT code, with a search for lower electronic states (299 atoms): 51 s on one H100.", "ωB97M-V single point in our DFT code, with a search for lower electronic states (299 atoms): 249 s on one H100.", "rev-vdW-DF2 single point of a molecule in our DFT code, with a search for lower electronic states (5 atoms): 12 s on 8 vCPUs (AMD EPYC).", "RPBE single point of a molecule in our DFT code, with a search for lower electronic states (5 atoms): 7 s on 8 vCPUs (AMD EPYC).", "HSE06-D3(BJ) single point of a molecule in our DFT code, with a search for lower electronic states (5 atoms): 16 s on 8 vCPUs (AMD EPYC).", "HSE06-D3(BJ) single point in our DFT code, with a search for lower electronic states (294 atoms): 47 s on one H200.", "rev-vdW-DF2 single points on 3 structures in our DFT code, with a search for lower electronic states (299 atoms): 1,016 s on 32 vCPUs (AMD EPYC).", "RPBE single points on 3 structures in our DFT code, with a search for lower electronic states (299 atoms): 556 s on 32 vCPUs (AMD EPYC).", "HSE06-D3(BJ) single points on 3 structures in our DFT code, with a search for lower electronic states (299 atoms): 144 s on one H200.", "r²SCAN+rVV10 force constants by finite differences in our DFT code, 2 runs (294 to 299 atoms): 4,461 to 5,619 s each on 16 vCPUs (AMD EPYC, Intel Xeon).", "r²SCAN+rVV10 force constants by finite differences in our DFT code (5 atoms): 65 s on 8 vCPUs (AMD EPYC).", "r²SCAN+rVV10 force constants by finite differences in our DFT code, 2 runs (299 atoms): 6,619 to 8,982 s each on 32 vCPUs (AMD EPYC)."]}